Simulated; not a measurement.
{"step": "SiH2OC(CF3)(CHC(CF3)(O))* → hfac* + SiH2*", "abbreviations": {"hfac": "hexafluoroacetylacetonate, C5HO2F6"}, "face": "Ru(0001)", "about": "Part of a network of reactions for the thermal atomic layer deposition of Ru on itself. The slab was cut from the crystal at rev-vdW-DF2's lattice (a = 2.711, c = 4.276 Å), and is 6.4 Å thick, with its lowest 50% of atoms held. In rev-vdW-DF2's tests of this slab with Cl, CO and an adatom, a finer k-mesh than the energies' moved an energy of adsorption by up to 0.01 eV (0.5%), a wider cell (where the site was the same) by 0.01 eV (0.6%), and more held layers by 0.07 eV (3.3%), where the percentages are of those energies' mean size.", "method": "Plane-wave PAW DFT in our DFT code. rev-vdW-DF2 made the structures and vibrations, from starts that learned potentials proposed, and r²SCAN+rVV10, optB88-vdW and RPBE are single points on those structures. optB88-vdW is close kin to rev-vdW-DF2, so their agreement shows little, and RPBE has no dispersion, so it binds large fragments too weakly. A star marks what is adsorbed. Each fragment is alone in its cell on a clean face, where a film that grows is crowded and rough. Energies are electronic, with no zero-point energy unless they say so. The slab is Ru100, with its lowest 50 atoms held, in a cell of 1.59 nm² by 25 Å, with a dipole correction. Its k-mesh is 2×2 shifted for structures and 3×3 shifted for energies, which are extrapolated from a Gaussian smearing of 0.2 eV. Each energy had a search for lower electronic states. rev-vdW-DF2's also tested for a magnet, and the other methods have spin only where it found one. Wavenumbers are with the slab held still, so by the reduced mass the stretch of a bond to one of its atoms is too low, by up to about half where that atom is much the lighter. Reactants and products are each at their lowest found, and apart, from runs that aren't among those timed here. Atoms count as bonded within 1.22 times the sum of their covalent radii plus 0.1 Å, and hollows of different stacking aren't told apart.", "search": "The learned potential PET-MAD began 18 scans and 40 guesses with the bonds half made, and refined the lowest, which it also tried at 24 other places. Another learned potential climbed from 32 copies of the lowest tops. DFT tried 2 of the lowest paths, and a lower one may exist. Moves between sites and conformers are taken to be faster than the step. One calculator jumped between all these structures, which is the likely cause of any warning on its trajectory's energy.", "known_errors": ["Against 15 barriers of small molecules on Ru, Rh, Ir and NiAl, derived from measurements (three are those of functionals that match molecular beams, one of them RPBE), the mean absolute error was 0.41 eV (46% of the mean size) in rev-vdW-DF2, 0.50 (55%) in r²SCAN+rVV10, 0.35 (39%) in optB88-vdW and 0.16 (18%) in RPBE. On average rev-vdW-DF2 put the 7 from the gas 0.56 eV (77%) too low, the 5 splittings on the surface 0.29 eV (31%) too low and the 3 recombinations 0.28 eV (22%) too high. In rev-vdW-DF2, 29 differences between them of over 0.2 eV (0.87 on average) were 58% off, and 86% had the right sign. So rev-vdW-DF2 missed our pass mark (0.2 eV and 25%, with differences under 50% off and 85% right in sign). RPBE met it. Trends between faces are barely tested. No measured case had a halogen, a precursor or a large ligand, or was on Mo or a silicide.", "A random 162 steps were searched again on PET-MAD alone, about three times as hard and from another seed. In rev-vdW-DF2 its top was over 0.1 eV lower (about 14% of a typical barrier) in 24, and that much higher in 11. Only 10 of the lower ones were converged saddles that lead to the products, and those were at most 0.5 eV lower.", "As a test of the program alone, VASP made r²SCAN+rVV10 single points on the same structures for 1099 steps of smaller fragments without spin. Its barriers differed from our DFT code's by a mean 0.004 eV (0.6% of their mean size), and by at most 0.03."], "outcome": "The top is a saddle that was converged on DFT's forces, with a negative curvature along its mode. DFT relaxations from its two sides gave the structures before and after it. Those could stop at 0.05 eV/Å, so either may be a shelf and no true minimum.", "top_above_the_reactants_eV": {"rev-vdW-DF2": 0.38, "r²SCAN+rVV10": 0.43, "optB88-vdW": 0.37, "RPBE": 0.43, "range": "0.06 eV, 15% of their mean size (0.06 eV without RPBE)"}, "reaction_energy_eV": {"rev-vdW-DF2": -0.07, "r²SCAN+rVV10": -0.12, "optB88-vdW": -0.04, "RPBE": -0.08, "range": "0.08 eV, of values near zero (0.08 eV without RPBE)", "signs": "agree"}, "rates": {"about": "By transition-state theory, at kT/h over the highest in free energy of the top and the two sides, with no tunnelling, diffusion or count of equivalent paths. Where two fragments meet, a constant is per site, and is to be multiplied by both coverages. The adsorbate's atoms vibrate harmonically on a rigid slab, with imaginary modes and those under 50 cm⁻¹ raised to that, which understates the entropy of what is loosely bound.", "°C": [200, 300, 400], "forward": {"rev-vdW-DF2_zero_point_change_to_the_top_eV": -0.03, "rev-vdW-DF2_prefactor_over_the_top_at_300_°C_per_s": "8.9e+12", "log10_rate_constant_per_s": {"rev-vdW-DF2": [9.1, 9.9, 10.4], "r²SCAN+rVV10": [8.6, 9.4, 10.0], "optB88-vdW": [9.3, 10.0, 10.5], "RPBE": [8.6, 9.4, 10.0], "range": [0.7, 0.6, 0.5], "range_without_RPBE": [0.7, 0.6, 0.5]}}, "backward": {"rev-vdW-DF2_zero_point_change_to_the_top_eV": -0.02, "rev-vdW-DF2_prefactor_over_the_top_at_300_°C_per_s": "5.5e+12", "log10_rate_constant_per_s": {"rev-vdW-DF2": [8.2, 9.0, 9.6], "r²SCAN+rVV10": [7.1, 8.1, 8.8], "optB88-vdW": [8.6, 9.3, 9.9], "RPBE": [7.5, 8.4, 9.1], "range": [1.5, 1.2, 1.1], "range_without_RPBE": [1.5, 1.2, 1.1]}}}, "in_rev-vdW-DF2": {"apart": {"SiH2OC(CF3)(CHC(CF3)(O))*": "O to 1 Ru; C to 1 Ru (×2); C to 2 Ru; H to 1 Ru (×2); Si to 2 Ru", "hfac*": "O to 2 Ru (×2); C to 1 Ru (×2); C to 2 Ru", "SiH2*": "Si to 3 Ru; H to 1 Ru"}, "along_the_path": {"before": {"eV_against_the_top_on_the_structures_mesh": -0.26, "parting_O6–Si7_Å": 1.83, "bonded": "O to 2 Ru; C to 1 Ru (×3); O to 1 Ru; Si to 3 Ru; H to 1 Ru"}, "top": {"eV_against_the_top_on_the_structures_mesh": 0.0, "parting_O6–Si7_Å": 2.64, "bonded": "O to 2 Ru; C to 1 Ru (×3); O to 1 Ru; Si to 4 Ru; H to 1 Ru"}, "after": {"eV_against_the_top_on_the_structures_mesh": -0.24, "parting_O6–Si7_Å": 3.46, "bonded": "O to 2 Ru; C to 1 Ru (×3); O to 1 Ru; Si to 3 Ru; H to 1 Ru"}}, "at_the_top": {"bonds_to_the_slab_Å": {"O1–Ru(s)": [2.14, 2.2], "C2–Ru(s)": [2.12], "C3–Ru(s)": [2.25], "C5–Ru(s)": [2.26], "O6–Ru(s)": [2.04], "Si7–Ru(s)": [2.29, 2.31, 2.92, 2.98], "H8–Ru(s)": [1.67]}, "own_bonds_Å": {"O1–C2": 1.42, "C2–C3": 1.5, "C3–C5": 1.43, "C5–O6": 1.35, "Si7–H9": 1.49, "C5–C10": 1.52, "C10–F11": 1.38, "C10–F12": 1.35, "C10–F13": 1.35, "C2–C14": 1.53, "C14–F15": 1.35, "C14–F16": 1.36, "C14–F17": 1.37}, "bader_charge_e": -0.92, "bader_charges_e": {"O1": -0.94, "C2": 0.36, "C3": -0.11, "C5": 0.54, "O6": -1.03, "Si7": 1.34, "C10": 1.72, "F11": -0.64, "F12": -0.61, "F13": -0.64, "C14": 1.72, "F15": -0.64, "F16": -0.62, "F17": -0.64}, "work_function_eV": {"clean": 5.29, "with_it": 5.4}, "d_band_centre_of_the_bonded_atoms_when_clean_eV": -1.46, "largest_move_of_a_slab_atom_Å": 0.17, "wavenumbers_cm-1": "93i 44 55 56 65 72 81 123 149 187 205 220 234 251 307 340 344 366 371 386 409 414 454 469 492 499 515 538 560 593 623 647 679 687 756 792 868 949 981 1027 1041 1068 1099 1112 1195 1198 1245 1385 1787 2139 3021", "structure_Å": "O1 0.00 0.00 1.73; C2 1.11 0.86 1.95; C3 0.62 2.26 2.16; H4 -0.35 2.34 2.67; C5 1.47 3.41 2.19; O6 2.81 3.33 2.05; Si7 5.20 4.42 1.82; H8 4.25 6.08 1.67; H9 5.11 4.45 3.31; C10 1.07 4.57 3.09; F11 1.63 5.75 2.64; F12 1.54 4.39 4.34; F13 -0.26 4.77 3.18; C14 1.96 0.26 3.08; F15 3.11 0.93 3.29; F16 1.27 0.26 4.25; F17 2.28 -1.04 2.82; Ru(s) 0.43 -1.35 0.05; Ru(s) -0.92 0.89 0.00; Ru(s) 1.85 0.91 -0.04; Ru(s) 0.48 3.29 0.17; Ru(s) 3.17 3.29 0.05; Ru(s) 7.25 5.64 0.03; Ru(s) 4.52 5.75 0.06; Ru(s) 5.96 3.23 0.02"}}, "notes": ["Whatever has over nine atoms other than H is in a wider cell than the rest. Each energy is taken against its own cell's clean slab."], "run_times": ["a search for a fragment's poses with the learned potential PET-MAD (117 atoms): 956 s on 16 vCPUs (AMD EPYC).", "a search for a step's saddles with the learned potential PET-MAD (117 atoms): 1,139 s on 16 vCPUs (Intel Xeon).", "rev-vdW-DF2 search for a saddle and its ends in our DFT code, with the learned potential PET-MAD choosing the steps (117 atoms): 1,250 s on 16 vCPUs (AMD EPYC).", "rev-vdW-DF2 relaxation of a slab in our DFT code (100 atoms): 82 s on 16 vCPUs (AMD EPYC).", "rev-vdW-DF2 single point on a slab in our DFT code, with a search for lower electronic states, 2 runs (100 atoms): 47 to 779 s each on 16 vCPUs (AMD EPYC).", "r²SCAN+rVV10 single point on a slab in our DFT code, with a search for lower electronic states, 2 runs (100 to 117 atoms): 266 to 509 s each on 16 vCPUs (AMD EPYC).", "optB88-vdW single point on a slab in our DFT code, with a search for lower electronic states, 2 runs (100 to 117 atoms): 78 to 284 s each on 16 vCPUs (AMD EPYC).", "RPBE single point on a slab in our DFT code, with a search for lower electronic states, 2 runs (100 to 117 atoms): 54 to 134 s each on 16 vCPUs (AMD EPYC).", "searches for saddles and their ends with a learned potential, and not DFT (117 atoms): 9 s on one shared H100.", "a run of our DFT code that needed more memory (117 atoms): 1,361 s on 16 vCPUs (AMD EPYC).", "rev-vdW-DF2 single point on a slab in our DFT code, with a search for lower electronic states (117 atoms): 665 s on 32 vCPUs (Intel Xeon).", "rev-vdW-DF2 force constants of an adsorbate by finite differences in our DFT code, 3 runs (117 atoms): 1,204 to 2,504 s each on 16 vCPUs (AMD EPYC, Intel Xeon)."]}